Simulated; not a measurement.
{"formula": "Tl2SeI2Br4", "space_group": "I4/m", "property": "orbital make-up of the electronic states", "method": {"name": "r²SCAN+rVV10, with Löwdin's projections of the states", "program": "our DFT code", "known_error": "In our tests on 61 crystals, our DFT code and VASP agreed within 0.05 eV on a centre and 1 point on a share nine times in ten, but another choice of orbitals often changes a share by 10 to 60% of itself, and typically moves a centre by 0.1 eV, or by 0.3 for an early metal's d and 0.7 for a metal's p."}, "notes": ["Our DFT code projects the states on free atoms' orbitals, made orthogonal by Löwdin's method, and our own script averages over energy, so counts and shares are approximate.", "A shell's centre is the mean energy of the middle 80% of its filled states, over all its element's atoms, and its marks are the means around their 10% and 90% points. Its count includes its share of the bonds, so a formally empty shell has one too.", "Energies are from the valence-band top, and states are counted down to −17 eV. A shell may have gaps between its marks, so its centre is a mean and needn't be a level. Weight in a distant band can pull a mark far out, and the centre too.", "The shares of the highest filled and the lowest empty state are means over any states that are degenerate with them. Those within 0.3 eV can differ, since a flatter band nearby can outweigh that state.", "The rest of the states lies in shells that aren't named, such as most elements' outer s, or in no orbital, as between the atoms.", "These states are calculated without spin–orbit coupling, which would split Br 4p, I 5p, Se 4p and Tl 6p.", "The remaining notes are on the crystal's structure and ground state.", "Without spin–orbit coupling, the gap in r²SCAN+rVV10 of a halide of Tl or Pb is typically about 10% too narrow."], "structure": {"cell": {"a": 7.244, "c": 11.211}, "sites": [["Tl", "4d", 0, 0.5, 0.25], ["Se", "2a", 0, 0, 0], ["I", "4e", 0, 0, 0.2504], ["Br", "8h", 0.1969, 0.2974, 0]], "relaxed_in": "r²SCAN+rVV10", "starting_structure": "a calculated one, made by putting other elements into a structure from the Materials Project or the Crystallography Open Database and relaxing it with the learned potential PET-OMat"}, "values": {"filled_shells": {"Tl 6s": {"electrons_per_atom": 2.0, "centre_eV": -3.57, "lower_mark_eV": -4.6, "upper_mark_eV": -0.6}, "Tl 6p": {"electrons_per_atom": 0.8, "centre_eV": null, "lower_mark_eV": null, "upper_mark_eV": -0.9}, "Se 4p": {"electrons_per_atom": 3.3, "centre_eV": null, "lower_mark_eV": null, "upper_mark_eV": -3.5}, "I 5p": {"electrons_per_atom": 5.1, "centre_eV": -1.31, "lower_mark_eV": -4.1, "upper_mark_eV": -0.3}, "Br 4p": {"electrons_per_atom": 5.3, "centre_eV": -1.64, "lower_mark_eV": -4.3, "upper_mark_eV": -0.5}}, "shares_within_0.3_eV_of_the_valence_band_top_percent": {"I 5p": 50, "Br 4p": 36, "Tl 6s": 10, "Tl 6p": 1, "the rest": 2}, "shares_within_0.3_eV_of_the_conduction_band_bottom_percent": {"Se 4p": 42, "I 5p": 32, "Br 4p": 18, "Tl 6p": 2, "the rest": 6}, "shares_of_the_highest_filled_state_percent": {"I 5p": 63, "Br 4p": 21, "Tl 6s": 14, "the rest": 1}, "shares_of_the_lowest_empty_state_percent": {"Se 4p": 44, "I 5p": 27, "Br 4p": 21, "Tl 6p": 1, "the rest": 7}}, "ground_state": {"method": "r²SCAN+rVV10", "program": "our DFT code", "energy_above_hull_meV_per_atom": 20, "magnetic_order": "none"}, "notes_on_the_results": {"notes": ["Part of Tl 6p lies far down, among the s bands, which pull its lower mark down to −13.8 eV, and can pull its centre too, which comes out at −3.92 eV, so neither is given as a value.", "Part of Se 4p lies far down, among the s bands, which pull its lower mark down to −10.1 eV, and can pull its centre too, which comes out at −4.96 eV, so neither is given as a value."]}, "run_times": {"this_property": ["Our DFT code, r²SCAN+rVV10 single point with density of states (9 atoms, 5×5×5 k-mesh, 10×10×10 k-mesh for the density of states): 25 s on 16 vCPUs (Intel Xeon)."]}}